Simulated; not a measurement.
{"formula": "Na5Al3F14", "space_group": "P4/mnc", "property": "relaxed structure and ground state", "method": {"name": "B3LYP", "program": "dft", "in_general": "The crystal is relaxed with density functional theory in a plane-wave PAW code, using B3LYP, a hybrid functional that was fitted to molecules, with a fifth of exact exchange, with spin. DFT starts from a learned potential's guess (PET-MAD or PET-OMat) where that lies near the starting structure, and from the starting structure too where the guess goes far. A few collinear magnetic orders are tried wherever a moment survives, and the relaxation keeps the starting symmetry unless such an order lowers it. All this is at 0 K, for perfectly ordered crystals, without zero-point energy, spin–orbit coupling, a Hubbard U or long-range dispersion forces. Here r²SCAN relaxes each crystal first and searches its magnetic orders. B3LYP then relaxes it again on a coarser k-mesh, and its energy is corrected to the usual mesh by the change that r²SCAN shows between the two. In HSE06, where we tested it, that leaves an error of about 2 meV per atom in an insulator, and up to 20 in a metal. Where both functionals give a crystal no moments and a gap of over 0.15 eV, and r²SCAN shows that the coarser mesh displaces its structure, that is corrected in the same way."}, "structure": {"cell": {"a": 7.079, "c": 10.48}, "sites": [["Na", "2a", 0, 0, 0], ["Na", "8g", 0.2273, 0.7273, 0.25], ["Al", "2b", 0, 0, 0.5], ["Al", "4c", 0, 0.5, 0], ["F", "4e", 0, 0, 0.3287], ["F", "8h", 0.2519, 0.5587, 0], ["F", "16i", 0.0322, 0.3198, 0.1201]], "relaxed_in": "B3LYP", "starting_structure": "a measured one from the Crystallography Open Database", "before_relaxation": {"space_group": "P4/mnc", "cell": {"a": 7.014, "c": 10.402}, "sites": [["Na", "2a", 0, 0, 0], ["Na", "8g", 0.2232, 0.7232, 0.25], ["Al", "2b", 0, 0, 0.5], ["Al", "4c", 0, 0.5, 0], ["F", "4e", 0, 0, 0.3289], ["F", "8h", 0.2523, 0.5642, 0], ["F", "16i", 0.0364, 0.3206, 0.1198]]}}, "values": {"volume_Å3_per_atom": 11.94, "density_g_per_cm3": 2.92, "formation_energy_eV_per_atom": -3.553, "band_gap_eV": 9.11, "least_direct_gap_eV": 9.14, "magnetic_order": "none"}, "measured": ["Measured at an unlisted temperature: a = 7.014 Å and c = 10.402 Å (Jacoboni et al., Journal of Solid State Chemistry, 1981; COD 9012139). The relaxed volume is 2.6% larger. In the measured cell, the relaxed fractional coordinates put every atom within 0.05 Å of its measured place."], "notes_on_the_results": {"notes": ["Relaxed Na₅Al₃F₁₄: space group P4/mnc, 44 atoms in the primitive cell, 11.94 Å³ per atom, 2.92 g/cm³", "Neighbours: Na1 has 8 F at 2.60 Å [distorted NaF₈ cube]. Na2 has 8 F (4 at 2.28 to 2.31 and 4 at 2.65 to 2.88 Å). Al1 and Al2 have 6 F at 1.79 to 1.83 Å [AlF₆ octahedron]. F1 has 1 Al at 1.79 Å and 4 Na at 2.65 Å. F2 has 2 Al at 1.80 and 1.83 Å (154° apart) and 2 Na at 2.88 Å. F3 has 1 Al at 1.81 Å and 3 Na (1 at 2.28, 1 at 2.31 and 1 at 2.60 Å). The shortest Na–Al distance is 3.47 Å, Al–Al 3.54 Å and Na–Na 3.55 Å.", "Formation energy: −3.553 eV per atom, from bcc Na (space group Im-3m), fcc Al (space group Fm-3m) and F₂ molecules.", "Magnetism: no moments.", "r²SCAN had relaxed the crystal to 11.40 Å³ per atom.", "Band gap (B3LYP): 9.11 eV, indirect, from M to Γ. The least direct gap is 9.14 eV, at Γ. On this structure r²SCAN's gap is 7.56 eV, and its least direct gap is 7.59 eV."]}, "run_times": {"this_calculation": ["The learned potential PET-MAD, first guess at the structure, which DFT may not use (44 atoms): 10 s on 4 vCPUs (Intel Xeon).", "r²SCAN single point, 3 runs (44 atoms): from 9 s (72 k-points) to 46 s (36 k-points, spin-polarised) on 16 vCPUs, summing to 95 s.", "r²SCAN single point (44 atoms, 8 k-points): 7 s on 4 vCPUs (AMD EPYC).", "r²SCAN relaxation (44 atoms, 36 k-points, 4 steps): 16 s on 16 vCPUs (Intel Xeon).", "B3LYP relaxation (44 atoms, 8 k-points, 7 steps): 2.4 min on 16 vCPUs (Intel Xeon).", "r²SCAN single point with band energies, 2 runs (44 atoms, 36 k-points): 8 s (bands at 6 k-points) and 12 s (bands at 29 k-points) on 16 vCPUs (AMD EPYC).", "B3LYP single point with band energies (44 atoms, 18 k-points, bands at 1 k-point): 33 s on 16 vCPUs (AMD EPYC).", "Together these used 84 vCPU-minutes."]}}